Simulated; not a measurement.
{"formula": "KNiAsCl6", "space_group": "P312", "property": "Bader charges", "method": {"name": "r²SCAN+U+rVV10 (U = 2.4 eV on Ni), with Bader's analysis of the density", "program": "our DFT code", "known_error": "In our tests on over 100 crystals, our DFT code's and VASP's mean charges of an element differed by 0.01 e in the median, and by about 0.3 e at most, in perchlorates, where our DFT code's match a calculation with all the electrons."}, "notes": ["A Bader charge is not an oxidation state: in a salt it's usually smaller, and in an alloy it also counts how the atoms share the space.", "Our own script averages the atoms' charges, and gives any maximum of the density on a bond between two like atoms of a non-metal or metalloid to those atoms.", "The remaining notes are on the crystal's structure and ground state.", "In our tests on five chlorides and bromides, the gap in r²SCAN with a U was up to 1.5 eV too narrow.", "r²SCAN+U+rVV10 can choose the wrong magnetic order, or give one to a crystal that really has none."], "caution": "The crystal's structure or ground state is in some doubt; see the notes after the results.", "structure": {"cell": {"a": 6.345, "c": 6.815}, "sites": [["K", "1a", 0, 0, 0], ["Ni", "1d", "1/3", "2/3", 0.5], ["As", "1f", "2/3", "1/3", 0.5], ["Cl", "6l", 0.0106, 0.3722, 0.7058]], "relaxed_in": "r²SCAN+U+rVV10 (U = 2.4 eV on Ni)", "starting_structure": "a calculated one from the Alexandria database"}, "values": {"mean_charges_e": {"K": 0.87, "Ni": 1.19, "As": 1.37, "Cl": -0.57}, "mean_basin_volumes_Å3": {"K": 21.7, "Ni": 10.2, "As": 14.0, "Cl": 30.9}}, "ground_state": {"method": "r²SCAN+U+rVV10", "program": "our DFT code", "energy_above_hull_meV_per_atom": 57, "magnetic_order": "ferromagnetic", "kind_of_order_is_decided_in_this_method": false}, "notes_on_the_results": {"notes": ["The basins leave out 3% of the cell, where the density is under 0.001 electrons per bohr³.", "The remaining notes are on the crystal's structure and ground state.", "The magnetic order is undecided, since the lowest states are too close to rank with confidence."]}, "run_times": {"this_property": ["Our DFT code, r²SCAN+U+rVV10 single point with Bader charges (9 atoms, 192 k-points, spin-polarised): 64 s on 4 vCPUs (Intel Xeon)."]}}